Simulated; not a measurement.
{"formula": "BaTm2CuO5", "space_group": "Pnma", "property": "effective masses", "method": {"name": "r²SCAN without spin–orbit coupling or phonons, as the bare bands' conductivity masses, averaged over each edge's carriers at 300 K", "program": "Our DFT code and BoltzTraP2 26.3.1"}, "notes": ["A carrier's mass is the harmonic mean over directions.", "The distance to the next band is the least at one k-point, among the states within 0.1 eV of the edge.", "The masses are averaged over magnetic domains.", "Real 4f levels, which are left out, can lie within the gap, and then take the place of a band edge.", "The moments are held in their order, which a real crystal may have lost at 300 K. Another order, even of nearly the same energy, can halve or double a heavy mass.", "Values are capped at 50 mₑ. A heavier mass is only rough, and the interpolation's noise can make it far too light.", "The remaining notes are on the crystal's structure and ground state.", "Tm is calculated as trivalent, with its 4f electrons held in the core, so their moment and levels are left out. Its PAW file is pslibrary's, regenerated with an added f projector that was set by agreement with VASP.", "Tm's empty 4f level may really lie below the conduction band, and narrow the gap.", "r²SCAN can choose the wrong magnetic order, or give one to a crystal that really has none."], "caution": "Some of these results are doubtful; see the notes after them.", "values": {"electron_mass_mₑ": 13, "electron_masses_by_direction_mₑ": {"along b": 6.2, "along a": 15, "along c": "over 50"}, "electron_density_of_states_mass_mₑ": 12, "effective_density_of_conduction_states_at_300_K_per_cm3": 1e+21, "distance_to_the_next_conduction_band_of_its_spin_eV": 0.0, "hole_mass_mₑ": 15, "hole_masses_by_direction_mₑ": {"along a": 9.7, "along b": 18, "along c": 29}, "hole_density_of_states_mass_mₑ": 13, "effective_density_of_valence_states_at_300_K_per_cm3": 1.2e+21, "distance_to_the_next_valence_band_of_its_spin_eV": 0.0}, "structure": {"cell": {"a": 12.007, "b": 5.594, "c": 7.043}, "sites": [["Ba", "4c", 0.0955, 0.25, 0.0704], ["Tm", "4c", 0.2122, 0.25, 0.6162], ["Tm", "4c", 0.4259, 0.25, 0.898], ["Cu", "4c", 0.3393, 0.25, 0.2844], ["O", "4c", 0.3984, 0.25, 0.5855], ["O", "8d", 0.0677, 0.5046, 0.6624], ["O", "8d", 0.2276, 0.0029, 0.3585]], "relaxed_in": "r²SCAN", "starting_structure": "a calculated one from the Materials Project"}, "ground_state": {"method": "r²SCAN", "program": "our DFT code", "energy_above_hull_meV_per_atom": 0, "magnetic_order_without_4f_moments": "antiferromagnetic"}, "notes_on_the_results": {"notes": ["Electrons: 6.23 mₑ along b, 15.2 along a and 110 along c, with a harmonic mean of 12.7. Their density-of-states mass, with all bands and valleys, is 11.7 mₑ. At the edge's own wavevector, the next band of its spin lies 0.02 eV higher. Among the states within 0.1 eV of the edge, that vertical distance falls to zero.", "The gap of these bands, 1.59 eV, is well under HSE06's, 3.76, but HSE06 can overstate the gaps of such compounds, so either may be the nearer.", "The magnetic cell is twice as large as the crystal's primitive cell. That folds the bands, so the next band can be the same one, brought from another wavevector.", "The remaining notes are on the crystal's structure and ground state.", "Without a U, the gap in r²SCAN of a compound with moments on an open d shell can be several times too narrow."], "on_the_method": {"known_error": "We have no test on magnets or on bands as narrow as its electrons' and holes', whose masses depend strongly on the functional, and whose real carriers often hop as small polarons."}}, "run_times": {"this_property": ["Our DFT code, r²SCAN single point with band energies, 12 runs (72 atoms, 48 k-points, spin-polarised): from 66 s (bands at 2 k-points) to 5.8 min (bands at 104 k-points) on 16 vCPUs (AMD EPYC), summing to 49 min.", "BoltzTraP2, band interpolation and Boltzmann transport (72 atoms, 28 bands, 347 irreducible k-points): 6 s on 4 vCPUs (AMD EPYC).", "Together these used 13 vCPU-hours."]}}